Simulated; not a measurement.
{"formula": "Sr2AcNbO6", "space_group": "P2_1/c", "property": "electric field gradients and quadrupole couplings", "method": {"name": "r²SCAN", "program": "dft", "known_error": "In our tests on 74 crystals, 83 quadrupole couplings of various elements lay typically 10% from the measured ones, and within 25% four times in five, though small ones can be far off."}, "notes": ["The gradients are for atoms at rest. Vzz is the tensor's principal value of largest size. A coupling is the size of eQVzz/h, for the isotope's tabulated quadrupole moment Q (Stone, IAEA, INDC(NDS)-0833, 2021). A site's number counts its element's sites in the structure's order.", "We haven't compared a gradient at Ac with measurement, so the known error doesn't cover it.", "The values leave out spin–orbit coupling.", "The remaining notes are on the crystal's structure and ground state.", "In a wide-gap oxide of Ti, V, Nb, Ta, Mo or W, the gap in r²SCAN is typically 0 to 15% below the measured edge of absorption, by our tests."], "caution": "Some of these results are doubtful; see the notes after them.", "structure": {"cell": {"a": 5.918, "b": 6.173, "c": 10.35, "beta": 124.59}, "sites": [["Sr", "4e", 0.2589, 0.049, 0.7444], ["Ac", "2a", 0, 0, 0], ["Nb", "2d", 0.5, 0, 0.5], ["O", "4e", 0.1705, 0.0539, 0.28], ["O", "4e", 0.2735, 0.6747, 0.0488], ["O", "4e", 0.4009, 0.2312, 0.0698]], "relaxed_in": "r²SCAN", "starting_structure": "a calculated one from the Alexandria database"}, "values": {"sites": {"Sr": {"Vzz_1e21_V_per_m2": -6.12, "asymmetry": 0.57, "isotope": "87Sr", "quadrupole_coupling_size_MHz": 45.2, "highest_NQR_line_MHz": 7.33}, "Ac": {"Vzz_1e21_V_per_m2": -17.6, "asymmetry": 0.99}, "Nb": {"Vzz_1e21_V_per_m2": 2.67, "asymmetry": 0.98, "isotope": "93Nb", "quadrupole_coupling_size_MHz": 20.7, "highest_NQR_line_MHz": 3.16}, "O1": {"Vzz_1e21_V_per_m2": -0.83, "asymmetry": 0.34, "isotope": "17O", "quadrupole_coupling_size_MHz": 0.516, "highest_NQR_line_MHz": 0.152}, "O2": {"Vzz_1e21_V_per_m2": 1.68, "asymmetry": 0.76, "isotope": "17O", "quadrupole_coupling_size_MHz": 1.04, "highest_NQR_line_MHz": 0.286}, "O3": {"Vzz_1e21_V_per_m2": -1.41, "asymmetry": 0.83, "isotope": "17O", "quadrupole_coupling_size_MHz": 0.875, "highest_NQR_line_MHz": 0.238}}}, "ground_state": {"method": "r²SCAN", "program": "dft", "energy_above_hull_meV_per_atom": 41, "magnetic_order": "none"}, "notes_on_the_results": {"notes": ["By Löwdin's projections, Nb's d orbitals hold 3.01 electrons, and dxy + dx²−y² − (dxz + dyz)/2 − dz² is +0.01, with z along the axis of Vzz. These counts move charge from anions to cations, so they compare only between sites with like neighbours, and to about 0.03 electron. A positive imbalance makes Vzz more positive, but uneven p orbitals, which aren't counted, often outweigh it.", "Where the asymmetry is near 1, Vzz's sign and axis say little."]}, "run_times": {"this_property": ["r²SCAN single point with electric field gradients (20 atoms, 126 k-points): 16 s on 16 vCPUs (Intel Xeon).", "r²SCAN single point (20 atoms, 126 k-points): 20 s on 16 vCPUs (Intel Xeon).", "Together these used 9.6 vCPU-minutes."]}}